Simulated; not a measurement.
{"formula": "Rb2Cd2BiAs", "space_group": "P4mm", "property": "effective masses", "method": {"name": "r²SCAN+rVV10 without spin–orbit coupling or phonons, as the bare bands' conductivity masses, averaged over each edge's carriers at 300 K", "program": "The DFT code and BoltzTraP2 26.3.1", "known_error": "In our tests on two lead chalcogenides, of whose gaps spin–orbit coupling takes much, masses without it were about four times the measured ones or more."}, "notes": ["A carrier's mass is the harmonic mean over directions.", "The distance to the next band is the least at one k-point, among the states within 0.1 eV of the edge.", "Spin–orbit coupling splits a degenerate valence top, and can make the holes' density-of-states mass lighter.", "The remaining notes are on the crystal's structure and ground state.", "Without spin–orbit coupling, the gap in r²SCAN+rVV10 of a compound of Pb, Bi or Po can be far wider than the real one, as it is in PbTe and Bi₂Te₃.", "With spin–orbit coupling a gap in r²SCAN+rVV10 is usually too narrow, so it needn't be nearer the real one than the gap without."], "caution": "Some of these results are doubtful; see the notes after them.", "values": {"electron_mass_mₑ": 0.18, "electron_masses_by_direction_mₑ": {"in the ab plane": 0.13, "along c": 3.3}, "electron_density_of_states_mass_mₑ": 0.37, "effective_density_of_conduction_states_at_300_K_per_cm3": 5.5e+18, "conduction_bottom_at": "Γ", "distance_to_the_next_conduction_band_eV": 0.06, "hole_mass_mₑ": 0.34, "hole_masses_by_direction_mₑ": {"in the ab plane": 0.23, "along c": 7.1}, "hole_density_of_states_mass_mₑ": 1.6, "effective_density_of_valence_states_at_300_K_per_cm3": 5.1e+19, "valence_top_at": "Z", "distance_to_the_next_valence_band_eV": 0.0}, "structure": {"cell": {"a": 4.771, "c": 8.431}, "sites": [["Rb", "1a", 0, 0, 0], ["Rb", "1b", 0.5, 0.5, 0.303], ["Cd", "2c", 0.5, 0, 0.6727], ["Bi", "1a", 0, 0, 0.4578], ["As", "1b", 0.5, 0.5, 0.8584]], "relaxed_in": "r²SCAN+rVV10", "starting_structure": "a calculated one from the Open Quantum Materials Database"}, "ground_state": {"method": "r²SCAN+rVV10", "program": "dft", "energy_above_hull_meV_per_atom": 22, "magnetic_order": "none"}, "notes_on_the_results": {"notes": ["Spin–orbit coupling, which is left out, takes much of HSE06's gap, so the real masses may be far from these, and even several times lighter.", "Two bands meet at the valence top, to within 5 meV.", "With spin–orbit coupling HSE06 leaves little or no gap, so the real crystal may be a semimetal without these band edges."]}, "run_times": {"this_property": ["r²SCAN+rVV10 single point with band energies, 3 runs (6 atoms, 128 k-points): from 15 s (bands at 1 k-point) to 40 s (bands at 117 k-points) on 4 vCPUs (Intel Xeon), summing to 80 s.", "r²SCAN+rVV10 single point with band energies, 4 runs (6 atoms, 128 k-points): from 9 s (bands at 248 k-points) to 20 s (bands at 320 k-points) on 16 vCPUs, summing to 59 s.", "BoltzTraP2, band interpolation and Boltzmann transport (6 atoms, 4 bands, 633 irreducible k-points): 20 s on 4 vCPUs (AMD EPYC).", "Together these used 22 vCPU-minutes."]}}